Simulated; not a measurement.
{"formula": "SrVHO2", "space_group": "P4/mmm", "property": "magnetocrystalline anisotropy and orbital moments", "method": {"name": "r²SCAN with spin–orbit coupling, in the projected form, by second variation", "program": "dft", "known_error": "Our tests hardly cover such a crystal, and so don't give its error. r²SCAN has no unique form for spins that can tilt. On 60 random magnets with small cells, in the DFT code but with older PAW data and coarser k-meshes, the spin–orbit part in its multicollinear form, which we trust less, differed from the projected form's by a median of 21%, and had the other sign for 6. In the projected form, second variation came within 10% of self-consistent runs for 56 of the 58 of those that had both."}, "notes": ["The anisotropy is for 0 K, and includes the dipolar energy. We haven't tested the orbital moments against measurements.", "The remaining notes are on the crystal's structure and ground state.", "r²SCAN can choose the wrong magnetic order, or give one to a crystal that really has none."], "caution": "Some of these results are doubtful; see the notes after them.", "structure": {"cell": {"a": 3.929, "c": 3.661}, "sites": [["Sr", "1a", 0, 0, 0], ["V", "1d", 0.5, 0.5, 0.5], ["O", "2e", 0, 0.5, 0.5], ["H", "1c", 0.5, 0.5, 0]], "relaxed_in": "r²SCAN", "starting_structure": "a calculated one from the Open Quantum Materials Database"}, "values": {"anisotropy_constant_MJ_per_m3": -0.37, "anisotropy_energy_meV_per_magnetic_atom": -0.13, "easy_plane_at_right_angles_to": "c", "direction_is_clear_of_the_known_error": null, "orbital_moments_μB": {"spins along c": {"V": -0.001}, "spins along a": {"V": -0.031}}}, "ground_state": {"method": "r²SCAN", "program": "dft", "energy_above_hull_meV_per_atom": 0, "magnetic_order": "antiferromagnetic"}, "notes_on_the_results": {"notes": ["In the calculated order, spins are opposed in all of the V–V pairs at 3.66 Å and in all at 3.93 Å. The real crystal's pattern can be another.", "These values may be far off, even in sign, since it is an insulator whose V has 2 of one spin's d orbitals, and none of the other's, over 80% full.", "Spin–orbit coupling is added to the collinear state by second variation. In r²SCAN the spin moments within atomic spheres are V ±1.26 μB. Without spin–orbit coupling, and on a rough k-mesh, the gap is about 0.4 eV.", "The spins come out lying in the plane at right angles to c. Along c they cost 0.130 meV per magnetic atom more, so K = −0.368 MJ/m³. In our tests on insulators semilocal functionals have missed by as much as this K, so which direction is easiest is in some doubt.", "In meV per magnetic atom, the energy along a less that along c is made of −0.135 from spin–orbit coupling in second variation and +0.006 from the dipolar fields between the atoms (without a sample's shape). Half the change in each element's spin–orbit energy is Sr −0.006, V −0.127, O −0.003, H +0.000. That splits what two elements cause together equally between them, and would add up to the first part if second order were exact.", "Orbital moments are means over a site's atoms, projected on orthogonalised (Löwdin) atomic orbitals, in second variation, and positive where parallel to the atom's spin.", "The dipolar part is summed over the spin density of the run without spin–orbit coupling. It leaves out each atom's field on itself, taking an atom to be all the points that lie nearest to it. With touching spheres as the atoms, it would be +0.005 meV per magnetic atom, in place of +0.006.", "In its projected form, r²SCAN sees the spin density only along the direction that is being tested, so a tilt of the spins away from that direction has no exchange field.", "The finest k-mesh has 1,000 points, with a smearing of 0.05 eV. The directions are compared by their free energies at that smearing. The PAW data and the cutoff, of 594 eV, are the defaults of the DFT code.", "The remaining notes are on the crystal's structure and ground state.", "Without a U, the gap in r²SCAN of a compound with moments on an open d shell can be several times too narrow."]}, "run_times": {"this_property": ["r²SCAN single point (10 atoms, 5×5×5 k-mesh, spin-polarised): 11 s on 4 vCPUs (Intel Xeon).", "NumPy and SciPy, dipolar sum over the spin density: 3 s on 4 vCPUs (Intel Xeon).", "r²SCAN single point with force-theorem magnetic anisotropy, continued from the converged state (10 atoms, 5×5×5 k-mesh, 10×10×10 k-mesh for the non-self-consistent bands, spin-polarised): 53 s on 4 vCPUs (Intel Xeon).", "Together these used 4.5 vCPU-minutes."]}}